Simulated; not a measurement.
{"formula": "Sr5IrSnN2", "space_group": "P4/mmm", "property": "Bader charges", "method": {"name": "r²SCAN+rVV10, with Bader's analysis of the density", "program": "our DFT code", "known_error": "In our tests on over 100 crystals, our DFT code's and VASP's mean charges of an element differed by 0.01 e in the median, and by about 0.3 e at most, in perchlorates, where our DFT code's match a calculation with all the electrons."}, "notes": ["A Bader charge is not an oxidation state: in a salt it's usually smaller, and in an alloy it also counts how the atoms share the space.", "Our own script averages the atoms' charges, and gives any maximum of the density on a bond between two like atoms of a non-metal or metalloid to those atoms.", "Electrons between the atoms, as in an electride, count as an atom's unless the density has a maximum there.", "The values leave out spin–orbit coupling.", "The remaining notes are on the crystal's structure and ground state.", "The magnetic orders were compared without spin–orbit coupling, which is strong on Ir, and can change which is lowest.", "r²SCAN+rVV10 can give a metal moments that are too large, or that the real one lacks, and can choose the wrong order."], "values": {"mean_charges_e": {"Sr": 1.32, "Ir": -0.8, "Sn": -2.55, "N": -1.62}, "mean_basin_volumes_Å3": {"Sr": 22.0, "Ir": 41.4, "Sn": 64.4, "N": 16.2}}, "structure": {"cell": {"a": 5.279, "c": 8.908}, "sites": [["Sr", "1a", 0, 0, 0], ["Sr", "4i", 0, 0.5, 0.2838], ["Ir", "1b", 0, 0, 0.5], ["Sn", "1c", 0.5, 0.5, 0], ["N", "2g", 0, 0, 0.2838]], "relaxed_in": "r²SCAN+rVV10", "starting_structure": "a calculated one from the Alexandria database"}, "ground_state": {"method": "r²SCAN+rVV10", "program": "our DFT code", "energy_above_hull_meV_per_atom": 15, "magnetic_order": "antiferromagnetic"}, "run_times": {"this_property": ["Our DFT code, r²SCAN+rVV10 single point with Bader charges (18 atoms, 196 k-points, spin-polarised): 37 s on 16 vCPUs (AMD EPYC)."]}}